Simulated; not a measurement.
{"film": "RuAl", "face": "RuAl(100)", "precursor": "Ru(acac)3", "co_reactants": ["AlCl3", "H2"], "abbreviations": {"Hacac": "acetylacetone (enol), C5H8O2", "acac": "acetylacetonate, C5H7O2"}, "about": "A calculated cycle of thermal atomic layer deposition (ALD), in growth on one face of the film itself, so it says nothing of nucleation on another material. Its values are calculated, and use a measurement only where they say so. The precursor and the process may never have been tried, and volatility wasn't calculated. * marks an adsorbed species, (g) a gas and (s) a solid. Formulas show which atoms are joined, and no multiple bonds.", "caveat": "In rev-vdW-DF2's tests of this slab with Cl, CO and an adatom, a finer k-mesh than the energies' moved an energy of adsorption by up to 0.02 eV (0.9%), a wider cell (where the site was the same) by 0.02 eV (0.9%), and more held layers by 0.02 eV (1.2%), where the percentages are of those energies' mean size.", "series": ["Thermal ALD on RuAl(100) with AlCl3 and then H2, in which the metal's precursor changes", "Thermal ALD on RuAl(100) from Ru(acac)3, in which the co-reactant changes", "Thermal ALD from Ru(acac)3 and AlCl3 and then H2, in which the film or its face changes"], "conditions": "Ru(acac)3 at 10 Pa for 2 s, then AlCl3 at 100 Pa for 10 s, then H2 at 100 Pa for 10 s, each followed by 5 s in vacuum. Single AlCl3 units are in equilibrium with larger molecules, which are taken to land as such units with no barrier.", "method": {"slab": "The slab was cut from the crystal at rev-vdW-DF2's lattice (a = 2.993 Å), and is 8.8 Å thick, with its lowest 57% of atoms held and Al outermost. In rev-vdW-DF2 it had the lowest surface energy of 8 endings of 5 low-index faces that aren't polar, each in its smallest cell, at chemical potentials midway between those of the film's equilibria with its two neighbouring solids.", "dft": "Plane-wave PAW DFT in our DFT code. Each adsorbed fragment and each step was calculated alone on a slab about 11 to 14 Å wide. Learned potentials proposed poses and paths, and rev-vdW-DF2 gave the structures and the adsorbates' harmonic vibrations. r²SCAN+rVV10, optB88-vdW and RPBE are single points on those. optB88-vdW is close kin to rev-vdW-DF2, so their agreement shows little. RPBE has no dispersion, and can leave a molecule unbound on those structures, which acts as a false barrier to its landing, so its kinetics means little for bulky precursors.", "network": "The steps were listed by rule: the loss of each ligand, the scissions of small fragments, chosen transfers of H and of ligands, and the ways to volatile products. A step outside that list may be faster. A metal complex or silane that any of our cycles doses is taken only in the pose in which it lands, even where a step makes it on the face. Some have a form that is lower by 0.2 to about 2 eV, so such a step can be far too slow. A larger ligand breaks down only by the one or two routes that a rough search with the learned potential PET-MAD found easiest, and takes H in one order. That choice matters: for one Ru precursor, adding other cycles' carbon fragments cut the growth 7 to 600 times, and the precursor's own deposition thousands of times. The co-reactant by itself runs on all this cycle's steps, which depend on the precursor's ligands, so its own deposit, and whether growth counts as self-limited, can differ greatly between cycles on one face.", "rates": "Harmonic transition-state theory, on the adsorbates' own modes less a saddle's lowest, with those under 50 cm⁻¹ raised to that, and ideal gases with their full entropy. There's no tunnelling, and equivalent paths count once. Diffusion and a molecule's landing in its adsorbed state are assumed to have no barrier. An atom joins or leaves a solid, with no barrier, as a bare adatom. On a flat face a lone one usually lies well above the solid, so the last ligand may leave more easily at a real step or island. A metal atom can also do so with one of the face's O, as at a kink, and in a further run with one halogen. Either can give etching, which may or may not be real. Where DFT's layers of a compound film's own elements, or of Al or Zn, gather into islands, atoms also pass straight between those and the solids, which can speed etching as well as growth, though a step's values are a lone adatom's. Other atoms first have to leave theirs.", "simulation": "Our own mean-field rate equations, with 15 sites a nm² and nothing fitted to measurements, ran from the clean face for up to 100 cycles. Residues can go on building up for thousands, so even a growth that isn't marked as still changing may later fall, or stop. By-products never return, one with a metal, Si or B but no C or H leaves no faster than its vapour pressure in that functional allows (where it isn't also a reactant, and the calculated solids and 100 Pa of O2 can make it up; RPBE's is often many powers of ten above the others', and can give false etching), and the face keeps its structure. In a cycle, residues stay on top and block the face, and a solid that their chemical potentials favour is only noted. The precursor was also run by itself, on the steps that all its cycles on this face share, and once more with its metal's carbides, nitrides, oxides and phosphides free to grow and one atomic layer of the film within reach. Any carbon of its own can also become graphite, with no barrier, in a third such run, and in no other. In those three its own O, and its N except on a nitride, are crowded as its other fragments are. No other solid has a surface of its own, so the model can miss the growth of an oxide that ends a real window. The cycles ended sooner only where they repeated exactly, or were very slow to integrate. Any others are marked as still changing if their deposit varied by over 5% plus 0.005 atoms a nm² in the last 30, unless they swing. A swing's mean can depend on the time steps. The metal and each calculated compound of the film's two elements can grow, with no barrier to nucleation or to mixing, though a bare metal atom reaches a compound only through its pure solid, and one atomic layer of the earlier film can react in each cycle, or in the whole of a reactant's run by itself. Many windows rest on that depth. Bare foreign adatoms that are under 1e-20 a site name no solid, unless the face also holds islands of them, or bare carbon chains. A gas whose solids weren't calculated is assumed to have another halide's vapour pressure: RuCl3 takes RuI3's. In rev-vdW-DF2 at 300 °C, 37 pairs of one metal's like chlorides, bromides and iodides, of which at least one was under 100 Pa, differed by a mean 0.8 powers of ten (6% of the free energy of vaporisation), and Mo's and Rh's fluorides by up to 4.", "crowding": "A fragment's binding weakens as in DFT's layers of it, or of one with the same two or more atoms other than H, and steeply beyond the densest, which a small cell can make too sharp for a large ligand. Any other, and NH3, is raised by the layer's spreading pressure times its van der Waals footprint, and if it's volatile by at most its binding. Any attraction in DFT's layers is left out, unless single atoms gather into islands. A gas with a calculated vapour pressure counts as volatile above 1e-4 Pa, a sharp switch that can itself start or stop the growth. Only this cycle's own layers lend their curves, so another cycle on this face may crowd the same fragment differently. A molecule that may lie on top of the layer takes almost no room, so one that evaporates slowly can pile up past a layer. A metal complex's saddle is raised as its reactants are, and any other by the mean of its two sides. There are no hydrogen bonds between unlike species, so NH3 and H2O are hindered too much. In 5678 of our rev-vdW-DF2 calculations of a fragment or a saddle in a layer of another, made after this rule was chosen, the mean rise was 0.52 eV, and 0.80 eV by this rule, whose mean error was 0.50 eV (77% of the rises' mean size). 40% of those layers were of O, CO, Cl or F, and 75% on pure metals. A full layer can jam, since a step's products need their whole size in it, which can give a false lack of growth. Growth can be very sensitive to those sizes: making one residue 7% smaller cut one cycle's a hundredfold, and giving fragments that differ only in H their own sizes, in place of one, moved some onsets by over 200 K, in several functionals alike. The model also assumes that H crowds only H, that bare metal atoms crowd only each other, that a co-reactant's own O, N, halogen, Si, B, Al or Zn species crowd only each other (but for O beside a halide or oxide precursor), and that all the rest crowd each other. In DFT's layers those groups do crowd each other. The assumption stands in for a real layer's defects and for reactions on top of it, so the groups' amounts can add up to more than a real face holds. One further run has a single group. Where a layer was calculated in two cells, and its lone fragment binds more strongly in the wider one than in the narrower, that gain is left out, as is any smaller repulsion."}, "checks_against_measurements": ["This model missed our pass mark against published processes (70% of each outcome right, and temperatures within 50 K, better than guessing their median and 75% in order). So did an earlier version, whose cases guided its changes. It ran at its own doses, on flat faces, and is fitted to no case, but wasn't built blind to any. Growth counted, self-limited or not, at any temperature that the paper tried, unless one foreign solid stayed favoured. The figures are rev-vdW-DF2's. Its new cases are too few for a pass. Of 6 processes that grew the metal, it grew it in 3, but all of those are just old cases with one more dose. In 6 that grew an oxide or a nitride, it grew no metal, but nothing else either. For 7 precursors, its temperatures of decomposition were a mean 219 K from the published ones (42% of the absolute temperature; +162 K with its sign), or 120 K (23%; +40 K) if their carbon can become graphite, against 85 K for guessing their median. Many of the published ones are only upper bounds, and one is disputed. On the old cases, which are no test of the changes, it grew the metal in 19 of the 24 that did (RPBE in 4, and rev-vdW-DF2 in 2 if every adsorbate crowds every other), and wrongly in 3 of the 11 that didn't. It was off by 78 K (16%; +58 K) in 18 lowest reported temperatures of growth, against 47 K for guessing, and by 267 K (50%; +255 K) in 8 of decomposition, or 126 K (24%; +37 K) with graphite, against 86 K. Temperatures outside 50 to 650 °C count as those ends, and without graphite 9 of the 15 precursors didn't decompose below 650 °C. Most of the processes that grew the metal burn the ligands of Ru, Rh or Ir, and none confirms the model's growth from a chloride, or of a silicide or an aluminide.", "Against the tabulated enthalpies of 26 whole reactions of 12 precursors (halides, carbonyls and RuO₄), for each molecule of precursor, the mean absolute error was 1.57 eV (47% of the mean size) in rev-vdW-DF2, 1.59 (47%) in r²SCAN+rVV10, 1.94 (57%) in optB88-vdW and 1.76 (52%) in RPBE. Every one was too far uphill in every method, so the methods' spread doesn't show this error. VASP repeated three of them in all but RPBE, and was a further 0.05 to 0.36 eV uphill (2% to 13% of the error). In rev-vdW-DF2, 93 differences between them of over 0.3 eV (5.1 on average) were 15% off, and 95% had the right sign. So rev-vdW-DF2 missed our pass mark (0.5 eV and 15%). For 3 that burn two precursors' ligands, the mean absolute error was 5.53 eV (8.9% of the mean size) in rev-vdW-DF2, 4.46 (7.1%) in r²SCAN+rVV10, 5.67 (9.1%) in optB88-vdW and 4.88 (7.8%) in RPBE. So rev-vdW-DF2 missed our pass mark (the same).", "Against 15 barriers of small molecules on Ru, Rh, Ir and NiAl, derived from measurements (three are those of functionals that match molecular beams, one of them RPBE), the mean absolute error was 0.41 eV (46% of the mean size) in rev-vdW-DF2, 0.50 (55%) in r²SCAN+rVV10, 0.35 (39%) in optB88-vdW and 0.16 (18%) in RPBE. On average rev-vdW-DF2 put the 7 from the gas 0.56 eV (77%) too low, the 5 splittings on the surface 0.29 eV (31%) too low and the 3 recombinations 0.28 eV (22%) too high. In rev-vdW-DF2, 29 differences between them of over 0.2 eV (0.87 on average) were 58% off, and 86% had the right sign. So rev-vdW-DF2 missed our pass mark (0.2 eV and 25%, with differences under 50% off and 85% right in sign). RPBE met it. Trends between faces are barely tested. No measured case had a halogen, a precursor or a large ligand, or was on Mo or a silicide.", "Against 9 binding energies of H, O and small molecules on Ru, Rh and Ir, derived from measurements, the mean absolute error was 0.33 eV (29% of the mean size) in rev-vdW-DF2, 0.49 (43%) in r²SCAN+rVV10, 0.33 (29%) in optB88-vdW and 0.29 (25%) in RPBE. In rev-vdW-DF2, all of them were too strong. RPBE's error is mostly that of NH₃ and two alkanes, which it binds too weakly or not at all. In rev-vdW-DF2, 7 differences between them of over 0.2 eV (0.61 on average) were 25% off, and 100% had the right sign. So rev-vdW-DF2 missed our pass mark (0.2 eV and 25%, with differences under 50% off and 85% right in sign). Trends between faces are barely tested. No measured case had a halogen, a precursor or a large ligand, or was on Mo or a compound."], "this_network": {"fragments": 86, "steps": {"with a saddle": 113, "with no saddle on their lowest proposed path": 5, "with an estimated top": 5, "dropped, since a fragment of theirs falls apart by itself": 1}, "layers": 15}, "how_steps_are_given": "Each functional's list is the reaction energy and the barrier (electronic, in eV), and log10 of the rate constant per second at 200, 300 and 400 °C. All are for the bare face, and count from reactants that lie apart, so crowding changes them. A rate is the constant times each reactant's coverage, and a landing's is for one site at its dose's pressure. The bonds and the prefactor are rev-vdW-DF2's, and the prefactor goes with the electronic barrier at 300 °C. The lists of fastest steps rank only scissions, chosen transfers and desorption, and not additions or most other reverse steps, which may be faster.", "cycle": {"simulation": "rev-vdW-DF2's at 500 °C", "outcome": "self-limited growth, off the film's composition", "its last cycle's balance for each Ru atom, to two figures, without traces but with side reactions, which an endless supply of gas can make huge": "Ru(acac)3(g) + 9.7 AlCl3(g) + 14 H2(g) → Ru(s) + 9.7 AlCl(g) + 0.06 CH3CHCHC(CH3)O(g) + 0.21 CH3CCC(CH3)O(g) + 0.14 CH2CCHCCH(g) + 0.72 CH3CHO(g) + 2.3 CH3CCH(g) + 0.094 C2H4(g) + 2 C2H2(g) + 0.17 CO(g) + 0.068 CH3(g) + 19 HCl(g) + 4.8 H2O(g)", "route": "One closed route along that cycle's net flows, for one unit of Ru. Others run beside it, so its net reaction needn't be the balance. On balance this route takes up no AlCl3.", "net": {"reaction": "Ru(acac)3(g) + 9/2 H2(g) → Ru(s) + 3 CH3CCH(g) + 3 C2H2(g) + 6 H2O(g)", "electronic energy, and free energy at 200, 300 and 400 °C with each gas at 1 bar, in eV": {"rev-vdW-DF2": [10.95, 5.22, 4.02, 2.84], "r²SCAN+rVV10": [11.74, 6.0, 4.81, 3.63], "optB88-vdW": [11.18, 5.45, 4.25, 3.07], "RPBE": [8.54, 2.81, 1.61, 0.44]}, "agreement": "The functionals agree on the sign at 300 °C, where they differ by up to 3.20 eV, or 87% of its mean size.", "by_other_methods": {"about": "Enthalpy at 298 K, partly from measurement. The gases and the solid's free atoms are in each method, in Gaussians, with rev-vdW-DF2's vibrations. The atoms condense by their elements' measured enthalpies of sublimation (CRC Handbook, 2000), and a compound forms from its elements in rev-vdW-DF2. It has no spin–orbit coupling, whose lowering of a heavy atom would put deposition further downhill. No rate or simulation uses it. Against the tabulated enthalpies of 12 reductions of gaseous halides and oxides by H₂, the mean absolute error was 0.46 eV (20% of the mean size) in ωB97M-V, 0.55 (23%) in ωB97M(2) and 0.35 (15%) in CCSD(T). So ωB97M-V missed our pass mark (0.5 eV and 15%). On the 26 reactions by which the slabs' methods were checked, the mean absolute error was 0.72 eV (21% of the mean size) in ωB97M-V, 0.85 (25%) in ωB97M(2) and 0.32 (9.4%) in CCSD(T). On the 3 that burn ligands, the mean absolute error was 1.68 eV (2.7% of the mean size) in ωB97M-V, 1.68 (2.7%) in ωB97M(2) and 0.32 (2.1%) in CCSD(T) (on the 1 that gave a value). No scored case had Rh or Ir.", "enthalpy_at_25_°C_eV": {"ωB97M-V": 9.16, "ωB97M(2)": 9.41}}}, "doses": [{"dose": "Ru(acac)3", "sum": "Ru(acac)3(g) → Ru(s) + 3 CH3CCH(g) + 3 C2H2(g) + 3/2 H2(g) + 6 O*", "steps": [{"step": "Ru(acac)3(g) → Ru(acac)3*", "rev-vdW-DF2": [0.0, 3.6, 3.6, 3.5], "r²SCAN+rVV10": [-3.42, 0.0, 3.6, 3.6, 3.5], "optB88-vdW": [-3.85, 0.0, 3.6, 3.6, 3.5], "RPBE": [-0.87, 0.0, 3.6, 2.3, 1.3]}, {"step": "Ru(acac)3* → Ru(acac)2* + acac*", "note": "Its top isn't a converged saddle, but is held where a learned potential's was.", "rev-vdW-DF2": [7.8, 8.8, 9.4], "r²SCAN+rVV10": [-4.04, 0.48, 8.4, 9.3, 9.9], "optB88-vdW": [-4.34, 0.52, 7.9, 8.9, 9.6], "RPBE": [-3.95, 0.76, 5.4, 6.8, 7.7], "log10_prefactor": 13.5}, {"step": "Ru(acac)2* → Ru(acac)* + acac*", "rev-vdW-DF2": [0.44, 0.88, 4.1, 5.7, 6.9], "r²SCAN+rVV10": [0.81, 0.9, 3.8, 5.5, 6.7], "optB88-vdW": [0.41, 0.88, 4.1, 5.7, 6.9], "RPBE": [0.11, 0.66, 6.4, 7.7, 8.5], "bonds_at_the_saddle": "Ru–C 3.15 Å", "log10_prefactor": 13.4}, {"step": "Ru(acac)* → Ru* + acac*", "note": "Its lowest proposed path only rose, with no saddle, so the barrier is a lower bound for that path.", "rev-vdW-DF2": [8.6, 9.3, 9.8], "r²SCAN+rVV10": [0.61, 0.61, 5.8, 6.9, 7.8], "optB88-vdW": [0.27, 0.27, 9.4, 10.0, 10.4], "RPBE": [0.25, 0.25, 9.6, 10.2, 10.5], "log10_prefactor": 12.3}, {"step": "acac* → CH3C(CH)O* + CH3CO*", "times": "3", "rev-vdW-DF2": [0.44, 0.46, 8.3, 9.1, 9.7], "r²SCAN+rVV10": [0.48, 0.48, 8.4, 9.2, 9.8], "optB88-vdW": [0.36, 0.41, 8.8, 9.6, 10.1], "RPBE": [0.0, 0.36, 9.4, 10.0, 10.5], "bonds_at_the_saddle": "C–C 2.15 Å", "log10_prefactor": 13.2}, {"step": "CH3C(CH)O* → CH3C(C)O* + H*", "times": "3", "rev-vdW-DF2": [0.32, 1.39, -0.9, 1.4, 3.1], "r²SCAN+rVV10": [0.38, 1.5, -2.0, 0.5, 2.3], "optB88-vdW": [0.37, 1.49, -2.0, 0.6, 2.3], "RPBE": [0.5, 1.71, -4.2, -1.3, 0.7], "bonds_at_the_saddle": "C–H 1.64 Å", "log10_prefactor": 13.7}, {"step": "CH3C(C)O* → CH3CC* + O*", "times": "3", "rev-vdW-DF2": [0.34, 1.47, -2.1, 0.6, 2.4], "r²SCAN+rVV10": [0.55, 1.63, -3.9, -0.9, 1.2], "optB88-vdW": [0.21, 1.32, -0.5, 1.9, 3.5], "RPBE": [0.31, 1.5, -2.5, 0.3, 2.2], "bonds_at_the_saddle": "C–O 1.80 Å", "log10_prefactor": 13.5}, {"step": "CH3CO* → CH3C* + O*", "times": "3", "rev-vdW-DF2": [0.18, 0.67, 5.6, 6.8, 7.6], "r²SCAN+rVV10": [0.33, 0.79, 4.4, 5.8, 6.7], "optB88-vdW": [0.09, 0.56, 6.8, 7.8, 8.5], "RPBE": [0.4, 0.89, 3.3, 4.9, 6.0], "bonds_at_the_saddle": "C–O 2.32 Å", "log10_prefactor": 12.7}, {"step": "CH3C* → CH2C* + H*", "times": "3", "rev-vdW-DF2": [0.16, 0.7, 6.6, 7.7, 8.5], "r²SCAN+rVV10": [0.22, 0.78, 5.7, 6.9, 7.8], "optB88-vdW": [0.13, 0.68, 6.8, 7.9, 8.6], "RPBE": [0.19, 0.79, 5.6, 6.9, 7.8], "bonds_at_the_saddle": "C–H 1.85 Å", "log10_prefactor": 13.8}, {"step": "CH2C* → CHC* + H*", "times": "3", "rev-vdW-DF2": [0.81, 5.5, 6.8, 7.7], "r²SCAN+rVV10": [0.38, 1.03, 3.2, 4.9, 6.1], "optB88-vdW": [0.09, 0.74, 6.3, 7.4, 8.2], "RPBE": [0.11, 0.81, 5.5, 6.8, 7.7], "bonds_at_the_saddle": "C–H 1.82 Å", "log10_prefactor": 13.9}, {"step": "CH3CC* + H* → CH3CCH*", "times": "3", "rev-vdW-DF2": [-0.41, 0.5, 7.8, 8.7, 9.4], "r²SCAN+rVV10": [-0.44, 0.33, 9.6, 10.2, 10.6], "optB88-vdW": [-0.46, 0.6, 6.8, 7.9, 8.6], "RPBE": [0.61, 6.6, 7.7, 8.5], "bonds_at_the_saddle": "C–H 1.78 Å", "log10_prefactor": 13.1}, {"step": "CH3CCH* → CH3CCH(g)", "times": "3", "rev-vdW-DF2": [1.65, 1.65, -0.1, 2.8, 4.9], "r²SCAN+rVV10": [1.53, 1.53, 1.2, 3.9, 5.8], "optB88-vdW": [1.75, 1.75, -1.2, 1.9, 4.1], "RPBE": [1.16, 1.16, 5.1, 7.1, 8.5], "log10_prefactor": 17.3}, {"step": "CHC* + H* → C2H2*", "times": "3", "rev-vdW-DF2": [-0.5, 0.52, 7.7, 8.7, 9.4], "r²SCAN+rVV10": [-0.53, 9.5, 10.1, 10.6], "optB88-vdW": [-0.55, 0.61, 6.7, 7.8, 8.6], "RPBE": [-0.64, 0.63, 6.5, 7.7, 8.5], "bonds_at_the_saddle": "C–H 1.79 Å", "log10_prefactor": 13.2}, {"step": "C2H2* → C2H2(g)", "times": "3", "rev-vdW-DF2": [1.75, 1.75, -1.6, 1.5, 3.7], "r²SCAN+rVV10": [1.64, 1.64, -0.4, 2.5, 4.6], "optB88-vdW": [1.84, 1.84, -2.5, 0.8, 3.1], "RPBE": [1.39, 1.39, 2.2, 4.7, 6.4], "log10_prefactor": 17.0}, {"step": "2 H* → H2*", "times": "3/2", "rev-vdW-DF2": [0.34, 1.19, 0.7, 2.8, 4.3], "r²SCAN+rVV10": [0.15, 1.0, 2.8, 4.5, 5.8], "optB88-vdW": [0.44, 1.35, -1.0, 1.4, 3.2], "RPBE": [0.33, 1.31, -0.6, 1.8, 3.5], "bonds_at_the_saddle": "H–H 1.11 Å", "log10_prefactor": 13.3}, {"step": "H2* → H2(g)", "times": "3/2", "rev-vdW-DF2": [0.05, 0.05, 11.7, 11.7, 11.6], "r²SCAN+rVV10": [0.04, 0.04, 11.8, 11.7, 11.6], "optB88-vdW": [0.06, 0.06, 11.6, 11.6, 11.5], "RPBE": [-0.01, 0.0, 12.3, 12.1, 12.0], "log10_prefactor": 12.1}, {"step": "Ru* → Ru(s)", "reaction_energy_eV": {"rev-vdW-DF2": -1.54, "r²SCAN+rVV10": -1.83, "optB88-vdW": -1.37, "RPBE": -1.11}}]}, {"dose": "H2", "sum": "6 H2(g) + 6 O* → 6 H2O(g)", "steps": [{"step": "H2(g) → H2*", "times": "6", "rev-vdW-DF2": [-0.05, 0.0, 5.8, 5.7, 5.7], "r²SCAN+rVV10": [-0.04, 0.0, 5.8, 5.7, 5.7], "optB88-vdW": [-0.06, 0.0, 5.8, 5.7, 5.7], "RPBE": [0.01, 0.01, 5.8, 5.7, 5.7]}, {"step": "H2* → 2 H*", "times": "6", "rev-vdW-DF2": [-0.34, 0.86, 1.5, 2.9, 3.9], "r²SCAN+rVV10": [-0.15, 0.84, 1.6, 3.0, 4.0], "optB88-vdW": [-0.44, 0.91, 0.9, 2.4, 3.4], "RPBE": [-0.33, 0.98, 0.2, 1.8, 3.0], "bonds_at_the_saddle": "H–H 1.11 Å", "log10_prefactor": 10.4}, {"step": "H* + O* → OH*", "times": "12", "rev-vdW-DF2": [-0.07, 0.89, 3.7, 5.3, 6.4], "r²SCAN+rVV10": [-0.29, 0.73, 5.3, 6.6, 7.5], "optB88-vdW": [0.07, 1.06, 1.8, 3.7, 5.1], "RPBE": [-0.08, 0.95, 2.9, 4.7, 5.9], "bonds_at_the_saddle": "O–H 1.38 Å", "log10_prefactor": 13.0}, {"step": "2 OH* → H2O* + O*", "times": "6", "note": "Its lowest proposed path had no saddle. Any further barrier is the height of a pose on that path over the lowest one.", "rev-vdW-DF2": [1.03, 1.03, 2.8, 4.8, 6.2], "r²SCAN+rVV10": [1.04, 1.04, 2.7, 4.7, 6.2], "optB88-vdW": [1.05, 1.05, 2.6, 4.7, 6.1], "RPBE": [1.01, 1.02, 2.9, 4.9, 6.2], "log10_prefactor": 13.9}, {"step": "H2O* → H2O(g)", "times": "6", "rev-vdW-DF2": [0.6, 0.6, 9.6, 10.5, 11.1], "r²SCAN+rVV10": [0.69, 0.69, 8.6, 9.7, 10.4], "optB88-vdW": [0.6, 0.6, 9.6, 10.5, 11.1], "RPBE": [0.29, 0.29, 12.9, 13.1, 13.1], "log10_prefactor": 15.8}]}]}, "competing_reactions": {"fastest_steps_of_each_reactant_and_ligand": {"Ru(acac)3*": [{"step": "Ru(acac)3* + H* → Ru(acac)2* + Hacac*", "note": "Its top isn't a converged saddle, but is held where a learned potential's was.", "rev-vdW-DF2": [10.4, 10.7, 10.9], "r²SCAN+rVV10": [-4.24, 0.0, 12.7, 12.6, 12.6], "optB88-vdW": [-4.16, 0.27, 9.3, 9.8, 10.2], "RPBE": [-3.81, 0.23, 9.8, 10.2, 10.5], "log10_prefactor": 12.2}, {"step": "Ru(acac)3* → Ru(acac)2* + acac*", "values": "as above"}, {"step": "Ru(acac)3* → Ru(CH3C(O)CC(CH3)O)(acac)2* + H*", "rev-vdW-DF2": [-7.6, -4.4, -2.1], "r²SCAN+rVV10": [-2.31, 2.32, -11.2, -7.4, -4.6], "optB88-vdW": [-2.63, 2.04, -8.2, -4.9, -2.5], "RPBE": [-1.74, 3.02, -18.7, -13.5, -9.9], "bonds_at_the_saddle": "C–H 1.47 Å", "log10_prefactor": 13.1}, {"step": "Ru(acac)3* → Ru(acac)3(g)", "rev-vdW-DF2": [-15.2, -8.7, -4.2], "r²SCAN+rVV10": [3.42, 3.42, -14.5, -8.2, -3.8], "optB88-vdW": [3.85, 3.85, -19.1, -12.0, -7.0], "RPBE": [0.87, 0.87, 12.7, 13.1, 13.1], "log10_prefactor": 21.9}], "AlCl3*": [{"step": "AlCl3* → AlCl2* + Cl*", "note": "Its lowest proposed path had no saddle. Any further barrier is the height of a pose on that path over the lowest one.", "rev-vdW-DF2": [0.51, 0.57, 7.9, 9.0, 9.8], "r²SCAN+rVV10": [0.65, 0.69, 6.6, 8.0, 8.9], "optB88-vdW": [0.47, 8.1, 9.2, 10.0], "RPBE": [0.34, 0.51, 8.5, 9.5, 10.2], "log10_prefactor": 14.0}, {"step": "AlCl3* → AlCl3(g)", "rev-vdW-DF2": [2.54, 2.54, -9.3, -4.8, -1.6], "r²SCAN+rVV10": [2.66, 2.66, -10.5, -5.8, -2.5], "optB88-vdW": [2.57, 2.57, -9.6, -5.0, -1.9], "RPBE": [1.67, 1.67, 0.0, 2.9, 4.9], "log10_prefactor": 17.6}], "H2*": [{"step": "H2* → H2(g)", "values": "as above"}, {"step": "H2* → 2 H*", "values": "as above"}], "acac*": [{"step": "acac* → CH3C(CH)O* + CH3CO*", "values": "as above"}, {"step": "acac* → CH3CCHC(CH3)O* + O*", "rev-vdW-DF2": [-0.13, 0.65, 6.7, 7.9, 8.7], "r²SCAN+rVV10": [0.04, 0.67, 6.5, 7.7, 8.6], "optB88-vdW": [-0.24, 0.58, 7.5, 8.5, 9.3], "RPBE": [-0.19, 0.64, 6.8, 8.0, 8.8], "bonds_at_the_saddle": "C–O 1.93 Å", "log10_prefactor": 13.7}, {"step": "acac* → CH3C(O)CC(CH3)O* + H*", "rev-vdW-DF2": [-0.01, 0.95, 5.5, 7.1, 8.2], "r²SCAN+rVV10": [0.02, 0.82, 6.9, 8.2, 9.2], "optB88-vdW": [-0.07, 1.06, 4.3, 6.1, 7.4], "RPBE": [-0.3, 0.83, 6.8, 8.2, 9.1], "bonds_at_the_saddle": "C–H 1.41 Å", "log10_prefactor": 15.4}]}, "the_precursor_alone": {"about": "One dose and purge of the precursor on the clean face at 400 °C, in rev-vdW-DF2's simulation.", "gases_given_off_less_taken_up_per_nm2": {"CH3CCH(g)": 4.9, "Ru(acac)3(g)": -3.5, "CH3CHCHC(CH3)O(g)": 3.2, "C2H2(g)": 3.1, "CH3CHO(g)": 2.5, "CH2CCHCCH(g)": 1.2, "CO(g)": 0.73}, "left_on_each_nm2": {"O*": 14}, "one_of_its_routes": "Ru(acac)3(g) → Ru(s) + 9/4 CH3CHCHC(CH3)O(g) + 3/4 CH2CCHCCH(g) + 15/4 O*", "steps": [{"step": "Ru(acac)3(g) → Ru(acac)3*", "values": "as above"}, {"step": "Ru(acac)3* → Ru(acac)2* + acac*", "values": "as above"}, {"step": "Ru(acac)2* → Ru(acac)* + acac*", "values": "as above"}, {"step": "Ru(acac)* → Ru* + acac*", "values": "as above"}, {"step": "acac* → CH3CCHC(CH3)O* + O*", "times": "3", "values": "as above"}, {"step": "CH3CCHC(CH3)O* → CH3CCHCCH3* + O*", "times": "3/4", "rev-vdW-DF2": [-0.39, 0.55, 7.7, 8.6, 9.3], "r²SCAN+rVV10": [-0.28, 0.55, 7.6, 8.6, 9.3], "optB88-vdW": [-0.52, 0.43, 8.9, 9.7, 10.2], "RPBE": [-0.37, 0.61, 7.0, 8.1, 8.9], "bonds_at_the_saddle": "C–O 2.10 Å", "log10_prefactor": 13.5}, {"step": "CH3CCHCCH3* → CH3CCHCCH2* + H*", "times": "3/4", "rev-vdW-DF2": [0.37, 1.24, 0.5, 2.5, 4.0], "r²SCAN+rVV10": [0.51, 1.39, -1.1, 1.2, 2.9], "optB88-vdW": [0.26, 1.24, 0.5, 2.6, 4.0], "RPBE": [0.18, 1.27, 0.2, 2.3, 3.8], "bonds_at_the_saddle": "C–H 1.81 Å", "log10_prefactor": 13.4}, {"step": "CH3CCHCCH2* → CH2CCHCCH2* + H*", "times": "3/4", "rev-vdW-DF2": [0.61, 1.36, -0.8, 1.4, 3.0], "r²SCAN+rVV10": [0.82, 1.55, -2.8, -0.3, 1.6], "optB88-vdW": [0.56, 1.38, -1.0, 1.3, 2.9], "RPBE": [0.72, 1.59, -3.2, -0.6, 1.3], "bonds_at_the_saddle": "C–H 1.79 Å", "log10_prefactor": 13.4}, {"step": "CH2CCHCCH2* → CH2CCHCCH* + H*", "times": "3/4", "rev-vdW-DF2": [0.21, 0.95, 3.6, 5.1, 6.1], "r²SCAN+rVV10": [0.09, 0.82, 5.0, 6.2, 7.1], "optB88-vdW": [0.42, 1.16, 1.4, 3.3, 4.6], "RPBE": [0.59, 1.4, -1.2, 1.1, 2.8], "bonds_at_the_saddle": "C–H 1.77 Å", "log10_prefactor": 13.4}, {"step": "CH3CCHC(CH3)O* + H* → CH3CHCHC(CH3)O*", "times": "9/4", "rev-vdW-DF2": [-0.92, 0.45, 8.6, 9.5, 10.1], "r²SCAN+rVV10": [-1.19, 0.26, 10.6, 11.1, 11.5], "optB88-vdW": [-0.85, 0.48, 8.2, 9.2, 9.8], "RPBE": [-0.91, 0.32, 10.0, 10.6, 11.0], "bonds_at_the_saddle": "C–H 1.83 Å", "log10_prefactor": 13.4}, {"step": "CH3CHCHC(CH3)O* → CH3CHCHC(CH3)O(g)", "times": "9/4", "rev-vdW-DF2": [2.71, 2.71, -9.4, -4.5, -1.0], "r²SCAN+rVV10": [2.69, 2.69, -9.2, -4.3, -0.9], "optB88-vdW": [2.83, 2.83, -10.6, -5.5, -1.9], "RPBE": [1.6, 1.6, 2.4, 5.3, 7.3], "log10_prefactor": 19.4}, {"step": "CH2CCHCCH* → CH2CCHCCH(g)", "times": "3/4", "rev-vdW-DF2": [3.07, 3.07, -12.3, -6.6, -2.7], "r²SCAN+rVV10": [3.26, 3.26, -14.3, -8.3, -4.1], "optB88-vdW": [2.9, 2.9, -10.5, -5.1, -1.4], "RPBE": [1.78, 1.78, 1.5, 4.7, 7.0], "log10_prefactor": 20.4}, {"step": "Ru* → Ru(s)", "values": "as above"}]}, "by_thermodynamics": {"about": "Each reactant's most favourable overall reaction by itself or with the film, whatever its rate, among the calculated solids and this network's gases, by rev-vdW-DF2's free energy at 300 °C.", "Ru(acac)3": {"reaction": "4 RuAl(s) + Ru(acac)3(g) → 2 Al2O3(s) + 5 Ru(s) + 39/4 C(s) + 21/4 CH4(g)", "electronic energy, and free energy at 200, 300 and 400 °C with each gas at 1 bar, in eV": {"rev-vdW-DF2": [-19.97, -21.89, -22.2, -22.49], "r²SCAN+rVV10": [-20.81, -22.72, -23.04, -23.33], "optB88-vdW": [-20.87, -22.78, -23.1, -23.39], "RPBE": [-15.9, -17.81, -18.13, -18.42]}, "agreement": "The functionals agree on the sign at 300 °C, where they differ by up to 4.97 eV, or 23% of its mean size."}, "AlCl3": {"reaction": "AlCl3(g) → 1/2 [AlCl3]2(g)", "electronic energy, and free energy at 200, 300 and 400 °C with each gas at 1 bar, in eV": {"rev-vdW-DF2": [-0.63, -0.22, -0.14, -0.06], "r²SCAN+rVV10": [-0.72, -0.3, -0.23, -0.15], "optB88-vdW": [-0.65, -0.24, -0.16, -0.08], "RPBE": [-0.46, -0.05, 0.03, 0.11]}, "agreement": "The functionals disagree on the sign at 300 °C, where they differ by up to 0.26 eV, or 186% of its mean size."}, "H2": "none"}, "decomposition_in_the_gas": {"method": "Single points in Gaussian bases in our DFT code, on PBE0-D3(BJ) structures, for the single steps that a search with the learned potential OrbMol-v2 found likeliest. Saddles have transition-state theory's rates, and bonds that break without one a ceiling, from rejoining at every collision. The rates are for 10 Pa of the vapour in 100 Pa of N2, and are forward ones alone, so less is lost where the products rejoin. Surfaces, chains and routes of several steps aren't counted, and can be far faster. Against 5 measured rates of silanes' and aluminium alkyls' eliminations at high pressure, the rates were off by a mean factor of 18.1 in ωB97M-V, 19.8 in PBE0-D3(BJ) and 86.0 in r²SCAN-D4. As free-energy barriers, in ωB97M-V, 8 differences between them of over 0.2 eV (0.68 on average) were 29% off, and 100% had the right sign. So ωB97M-V missed our pass mark (tenfold, with differences under 50% off and 85% right in sign). No transition metal's rate was checked, nor the slowing at low pressure. These rates aren't in the simulation.", "Ru(acac)3": {"fastest_at_400_°C": "Ru(acac)3 → Ru(CH3C(O)CHCO)(acac)2 + CH3", "log10 of a ceiling on the calculated channels' forward rate per second at 200, 300 and 400 °C": {"ωB97M-V": [-11.2, -6.0, -2.2], "PBE0-D3(BJ)": [-10.8, -5.5, -1.7], "r²SCAN-D4": [-7.6, -3.1, 0.1], "ωB97M(2)": [-9.3, -4.5, -1.1]}}, "AlCl3": {"fastest_at_400_°C": "AlCl3 → AlCl2 + Cl", "log10 of a ceiling on the calculated channels' forward rate per second at 200, 300 and 400 °C": {"ωB97M-V": [-40.4, -30.4, -24.0], "PBE0-D3(BJ)": [-38.6, -28.8, -22.6], "r²SCAN-D4": [-38.8, -29.1, -22.9], "ωB97M(2)": [-39.3, -29.6, -23.4], "CCSD(T)": [-39.3, -29.6, -23.4]}, "notes_on_the_results": {"doubts": ["The splitting of Al2Cl6 isn't counted as decomposition. In ωB97M-V, 0.134% of the formula units in 10 Pa are single AlCl3 at 100 °C, and 99.8% at 400 °C. The total lacks their reactions with each other, and the oligomers' own channels."]}}, "H2": {"fastest_at_400_°C": "H2 → 2 H", "log10 of a ceiling on the calculated channels' forward rate per second at 200, 300 and 400 °C": {"ωB97M-V": [-39.8, -31.6, -25.8], "PBE0-D3(BJ)": [-38.0, -30.1, -24.5], "r²SCAN-D4": [-39.4, -31.3, -25.6], "ωB97M(2)": [-39.8, -31.6, -25.8], "CCSD(T)": [-40.2, -31.9, -26.1]}}}}, "simulated_growth": {"about": "Simulated every 25 °C. Growth is the metal's atoms a nm² in the last cycle, and counts from 0.15. It's unlimited, as in chemical vapour deposition, if it's over 30 or if a dose of the precursor by itself still deposits over a quarter as much after 200 to 1,900 s of it, on the shared steps, which lack any traps or routes that this cycle's add. That deposit may then still be changing, by tenfold or more. What one reactant deposits otherwise is named at about that share, and etching is a net loss of the metal. Such rates assume an endless supply of gas. Self-limited growth needn't be saturated, since the cycle may clear the residues that stop a reactant by itself. A window is where growth is self-limited, the metal's share of the deposit is within 9 at.% of the film's, the precursor doesn't go on depositing with its residues, and no foreign solid is named. One is named only if it's favoured at the end of every dose (in unlimited growth, of the precursor's), among the elements and the incomplete set of compounds, nearly all binary, that were calculated. The face also has to hold over one atom a nm² of each of its foreign elements, even if only in whole ligands, so a solid may be favoured within a window too. Of several, the one that gains most for each of its atoms is named, though another may be more stable. All four functionals put every checked deposition from a halide, a carbonyl or RuO4 too far uphill, by about half of its enthalpy's mean size, so a lack of growth, or etching, may be false even where they agree.", "doubt": "The precursor's carbon has no sink in the model's main runs, so any that stays shuts the face, and limits the growth by assumption. A lack of deposition by the precursor alone, or a window's upper end, is therefore no sign that it's stable. In the other limit, if its carbon can also become graphite with no barrier, which may be too easy, the precursor alone still stops up to 650 °C in rev-vdW-DF2. Other residues, or fragments that don't reach bare C, can still shut the face, so that is no sign of stability either. Near or below the simulated amounts of O*, DFT's layers rebuild the face or react, so their saturation is unsure, and a real face may go on reacting.", "rev-vdW-DF2": {"°C": [100, 150, 200, 250, 300, 350, 400], "Ru in a cycle": [0, 0, 0, 0, 0.013, 0.031], "Al in a cycle": [0, 0, 0, 0, 0.0078, 0.021, 0.029], "Ru from the precursor alone, with no sink for its carbon": [0, 0.019, 0, 0.011, 0, 0, 0], "Ru from the precursor alone, if its residues can form solids, and its carbon graphite, with no barrier": [0, 0.019, 0, 0.021, 0, 0, 0], "still_changing_in_the_last_cycle": "250 °C", "C left in broken ligands by its first dose": [9.8, 0], "at_400_°C_where_the_cycles_give_no_growth": {"most_limiting_step": "2 OH* → H2O* + O*, in the dose and purge of H2. Its barrier on the bare face is 1.03 eV. Made ten times faster both ways, it raises the growth a few cycles later from 0.031 to 0.062, the most of 29 tried that pile up no residue. Over the last 20 of 200 more cycles the mean growth is 0.097 with that haste, and 0.031 without."}}, "r²SCAN+rVV10": {"°C": [100, 150, 200, 250, 300, 350, 400], "Ru in a cycle": [0, 0, 0, 0.013, 0.0066, 0.025, 0.098], "Al in a cycle": [0, 0, 0, 0, 0, 0.012, 0.1], "Ru from the precursor alone, with no sink for its carbon": [0, 0, 0.011, 0.0061, 0, 0], "Ru from the precursor alone, if its residues can form solids, and its carbon graphite, with no barrier": [0, 0, 0.011, 0.019, 0.0059, 0, 0], "at_400_°C_where_the_cycles_give_no_growth": {"left_on_each_nm2": {"O*": 22}, "most_limiting_step": "H2O* → H2O(g), in the dose and purge of H2. Its barrier on the bare face is 0.69 eV. Made ten times faster both ways, it raises the growth a few cycles later from 0.098 to 0.22, the most of 46 tried that pile up no residue. Over the last 20 of 200 more cycles the mean growth is 0.22 with that haste, and 0.098 without."}}, "optB88-vdW": {"°C": [100, 150, 200, 250, 300, 350, 400], "Ru in a cycle": [0, 0.0086, 0, 0, 0, 0, 0], "Al in a cycle": [0, 0, 0, 0, 0, 0.0051, 0], "Ru from the precursor alone, with no sink for its carbon": [0, 0.0053, 0.0088, 0, 0, 0, 0], "Ru from the precursor alone, if its residues can form solids, and its carbon graphite, with no barrier": [0, 0.0053, 0.0088, 0, 0, 0, 0], "still_changing_in_the_last_cycle": "175 °C", "where_the_film_loses_almost_only_Al,_which_can't_last": "425 °C", "earlier_cycles_that_did_grow_where_the_last_doesn't,_if_ten_or_more": {"200 °C": 11, "225 °C": 11}, "C left in broken ligands by its first dose": [5.3, 11, 0.0096, 0], "at_400_°C_where_the_cycles_give_no_growth": {"left_on_each_nm2": {"O*": 22, "Cl*": 6.2}, "most_limiting_step": "2 OH* → H2O* + O*, in the dose and purge of H2. Its barrier on the bare face is 1.05 eV. Made ten times faster both ways, it raises the growth a few cycles later from 0.00048 to 0.004, the most of 29 tried that pile up no residue. Over the last 20 of 200 more cycles the mean growth is 0.004 with that haste, and 0.00048 without."}}, "RPBE": {"°C": [100, 150, 200, 250, 300, 350, 400], "Ru in a cycle": [0, 0, 0, 0, 0, 0, 0], "Al in a cycle": [0, 0, 0, 0, 0, 0], "Ru from the precursor alone, with no sink for its carbon": [0, 0, 0, 0, 0, 0, 0], "Ru from the precursor alone, if its residues can form solids, and its carbon graphite, with no barrier": [0, 0, 0, 0, 0, 0, 0], "still_changing_in_the_last_cycle": "425 °C", "where_the_film_loses_almost_only_Al,_which_can't_last": "375 to 400 °C", "C left in broken ligands by its first dose": [0, 0], "at_400_°C_where_the_cycles_give_no_growth": {"most_limiting_step": "The face is still slowly filling with O, of which the doses remove less than they bring."}}}, "one_simulated_cycle": {"about": "Only the largest amounts are given.", "doses": [{"dose": "Ru(acac)3", "gases_given_off_less_taken_up": {"CH3CCH(g)": 0.45, "C2H2(g)": 0.38, "CH3CHO(g)": 0.14, "H2(g)": 0.13, "HCl(g)": 0.049, "CH3CCC(CH3)O(g)": 0.04}, "left_after_its_purge": {"Cl*": 2.4}}, {"dose": "AlCl3", "gases_given_off_less_taken_up": {"AlCl(g)": 1.9, "AlCl3(g)": -1.9}, "left_after_its_purge": {"Cl*": 6.1}, "change_in_solids": {}}, {"dose": "H2", "gases_given_off_less_taken_up": {"H2(g)": -2.7, "H2O(g)": 0.9}, "left_after_its_purge": {"Cl*": 2.5}, "change_in_solids": {}}]}, "simulated_window_up_to_400_°C": {"rev-vdW-DF2": "none", "r²SCAN+rVV10": "none", "optB88-vdW": "none", "RPBE": "none", "agreement": "No functional has one.", "rev-vdW-DF2, if every adsorbate crowds every other": "none", "rev-vdW-DF2, if a metal atom can join or leave the film with one halogen, as at a kink": "none"}}